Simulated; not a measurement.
{"formula": "Sr2GeS4", "space_group": "Pnma", "property": "effective masses", "method": {"name": "r²SCAN+rVV10 without spin–orbit coupling or phonons, as the bare bands' conductivity masses, averaged over each edge's carriers at 300 K", "program": "The DFT code and BoltzTraP2 26.3.1", "known_error": "In our tests against HSE06 with spin–orbit coupling, r²SCAN's mean masses were 8% off for the electrons of 12 semiconductors and 13% off for the holes of nine, which were mostly too light."}, "notes": ["A carrier's mass is the harmonic mean over directions.", "The distance to the next band is the least at one k-point, among the states within 0.1 eV of the edge.", "The remaining notes are on the crystal's structure and ground state.", "The gap in r²SCAN+rVV10 is typically 20 to 30% too narrow, by our tests."], "caution": "The crystal's structure or ground state is in some doubt; see the notes after the results.", "structure": {"cell": {"a": 8.756, "b": 6.665, "c": 11.897}, "sites": [["Sr", "4c", 0.0562, 0.25, 0.1617], ["Sr", "4c", 0.3606, 0.25, 0.895], ["Ge", "4c", 0.2589, 0.25, 0.5559], ["S", "4c", 0.0025, 0.25, 0.8916], ["S", "4c", 0.2326, 0.25, 0.3726], ["S", "8d", 0.1465, 0.5179, 0.6202]], "relaxed_in": "r²SCAN+rVV10", "starting_structure": "a calculated one from the Open Quantum Materials Database"}, "values": {"electron_mass_mₑ": 0.56, "electron_masses_by_direction_mₑ": {"along b": 0.32, "along c": 0.57, "along a": 2.2}, "electron_density_of_states_mass_mₑ": 0.68, "effective_density_of_conduction_states_at_300_K_per_cm3": 1.4e+19, "conduction_bottom_at": "Γ", "distance_to_the_next_conduction_band_eV": 0.19, "hole_mass_mₑ": 0.94, "hole_masses_by_direction_mₑ": {"along b": 0.38, "along c": 2.5, "along a": 5.8}, "hole_density_of_states_mass_mₑ": 1.6, "effective_density_of_valence_states_at_300_K_per_cm3": 4.9e+19, "valence_top_at": "Γ", "distance_to_the_next_valence_band_eV": 0.0}, "ground_state": {"method": "r²SCAN+rVV10", "program": "dft", "energy_above_hull_meV_per_atom": 52, "magnetic_order": "none"}, "notes_on_the_results": {"notes": ["The remaining notes are on the crystal's structure and ground state.", "The crystal's relaxation moved far from the starting structure.", "The crystal lies 52 meV per atom above another structure of this formula, one from the Materials Project in space group P2_1/m."]}, "run_times": {"this_property": ["r²SCAN+rVV10 single point with band energies, 6 runs (28 atoms, 18 k-points): from 29 s (bands at 24 k-points) to 3.4 min (bands at 320 k-points) on 16 vCPUs (Intel Xeon), summing to 9.1 min.", "BoltzTraP2, band interpolation and Boltzmann transport (28 atoms, 13 bands, 628 irreducible k-points): 9 s on 4 vCPUs (Intel Xeon).", "Together these used 2.4 vCPU-hours."]}}